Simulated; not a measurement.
{"material": "Ir(111) on Hf-ended SrHfO₃(101) (orthorhombic perovskite structure)", "family": "metal films on oxides and halides", "design": {"metal": "Ir(111)", "substrate": "SrHfO3(101):Hf"}, "interface": "Ir(111) on Hf-ended SrHfO₃(101) (orthorhombic perovskite structure)", "metal_structure": "fcc", "model": "A clean film on a clean face, at 0 K. It is strained to a common cell with at least six of its atoms to a layer, and never to a smaller one or a multiple of that, even where the two lattices match, so it usually meets the face at many different sites. The work of adhesion is the work to part them, or twice the metal's surface energy if that is less. The contact angle follows from it by the Young–Dupré equation.", "method": "r²SCAN+rVV10 with PAW at 450 eV, in the DFT code. The learned potential PET-MAD searched for the face's reconstruction and the film's placing, and DFT relaxed the lowest that it found, with the ceramic's lower half held and the film's outer layers rigid. There is no dipole correction. Each material's crystal and surface energy, and an insulator's band edges, were calculated once beforehand, and aren't among this design's timed runs.", "check_against_measurements": {"summary": "The work of adhesion was compared with published wetting, mostly read at second hand (Harding 1970, Ogino 1973, Li 1992, Gladkikh 2015, and others). Nearly all is of liquid drops, whose works were divided by 0.78, the median ratio of the liquids' measured tensions to the calculated surface energies. On 46 pairs, changes were 0.73 J/m² off, against 0.84 for predicting none, but changes of substrate alone were no better than predicting none, and Fe, Co and Ni on silica came out about 1 J/m² too low. So the least change is supported only for a change of metal. A single contact angle, fitted to all pairs, does better, at 0.60. Pairs that reacted in the laboratory were left out, though some are allowed here, such as Ti on MgO. The angle was not scored, and the height and the barrier are unchecked. Three pairs that were found later, on Y₂O₃ and BaTiO₃, were missed by 0.4 to 0.6 J/m², and leave those figures nearly as they are. Only 16 of the listed crystals were compared, so the rest are unchecked, as are films of Sb, Bi and compounds.", "properties": {"work of adhesion": {"bar": "missed, with an error in a change of 0.73 J/m² where at most 0.45 was allowed, and 73% of signs right where 80% were needed", "least_change_taken_as_resolved": "0.8 J/m²"}}, "failed": {"a work of adhesion's change between two substrates": "an error in a change of 0.68 J/m², against a bar of 0.45 and 0.60 for predicting no change"}}, "warnings": ["This face's ending names its highest atoms, or an ionic crystal's highest cation, which needn't make up its whole outer plane."], "work_of_adhesion_J_per_m2": 1.55, "work_to_part_J_per_m2": 1.55, "work_to_part_before_sides_relax_J_per_m2": 2.25, "work_to_part_by_PET_MAD_J_per_m2": 0.94, "given_back_as_sides_relax_J_per_m2": {"film": 0.17, "ceramic": 0.52}, "contact_angle_degrees": 118, "metal_surface_energy_J_per_m2": 2.91, "ceramic_surface_energy_mean_of_both_faces_J_per_m2": 1.5, "first_layer_above_highest_ceramic_atom_angstrom": 2.16, "first_layer_to_nearest_ceramic_atom": {"Ir–O": {"least_angstrom": 2.09, "mean_angstrom": 2.86, "film_atoms": 21, "film_atoms_near_the_least": 7, "near_means_within_angstrom": 0.35}, "Ir–Hf": {"least_angstrom": 2.73, "mean_angstrom": 3.09, "film_atoms": 21, "film_atoms_near_the_least": 12, "near_means_within_angstrom": 0.35}, "Ir–Sr": {"least_angstrom": 4.53, "mean_angstrom": 4.85, "film_atoms": 21, "film_atoms_near_the_least": 13, "near_means_within_angstrom": 0.35}}, "in_the_top_angstrom_of_a_cell_of_the_bare_face": "8 O and 4 Hf", "area_angstrom2": 132.8, "film_principal_strains": [0.0389, -0.044], "angle_as_laid_between_film_shortest_in_plane_bond_and_face_shortest_repeat_degrees": 0.0, "k_mesh": [3, 2, 1], "electron_barrier_with_HSE06_edges_eV": 3.14, "ceramic_HSE06_gap_on_its_mesh_eV": 5.88, "barrier_range_over_the_middle_atoms_eV": 0.26, "barrier_definition": "The bulk's HSE06 conduction edge, lined up on the electrostatic potential at the slab's middle atoms, less the slab's r²SCAN+rVV10 Fermi level. The range is the span of those atoms' line-ups. That span is between single sites of a thin, relaxed slab, and isn't the mean's error. In 173 test designs the innermost atoms alone moved the mean by at most about 0.25 eV.", "bulk_HSE06_and_r2SCAN_edges_seconds_on_16_CPUs": 79, "crystals": ["SrHfO₃ is indexed in Pnma, with a = 5.781 Å, b = 8.139 Å, c = 5.754 Å, as DFT relaxed it. It started from the Materials Project's entry mp-3378, which PET-MAD relaxed first."], "structure_relaxed_by_PET_MAD": {"cell_angstrom": [[0.0, -8.139, 0.0], [16.313, 0.0, 0.0], [0.0, 0.0, 30.419]], "elements": ["O", "O", "O", "O", "O", "O", "O", "O", "Hf", "Hf", "Hf", "Hf", "Hf", "Hf", "Hf", "Hf", "O", "O", "O", "O", "O", "O", "O", "O", "Sr", "Sr", "Sr", "Sr", "O", "O", "O", "O", "O", "O", "O", "O", "Sr", "Sr", "Sr", "Sr", "O", "O", "O", "O", "O", "O", "O", "O", "Hf", "Hf", "Hf", "Hf", "Hf", "Hf", "Hf", "Hf", "O", "O", "O", "O", "O", "O", "O", "O", "Sr", "Sr", "Sr", "Sr", "O", "O", "O", "O", "O", "O", "O", "O", "Sr", "Sr", "Sr", "Sr", "O", "O", "O", "O", "O", "O", "O", "O", "Hf", "Hf", "Hf", "Hf", "Hf", "Hf", "Hf", "Hf", "O", "O", "O", "O", "O", "O", "O", "O", "Sr", "Sr", "Sr", "Sr", "O", "O", "O", "O", "O", "O", "O", "O", "Sr", "Sr", "Sr", "Sr", "Ir", "Ir", "Ir", "Ir", "Ir", "Ir", "Ir", "Ir", "Ir", "Ir", "Ir", "Ir", "Ir", "Ir", "Ir", "Ir", "Ir", "Ir", "Ir", "Ir", "Ir", "Ir", "Ir", "Ir", "Ir", "Ir", "Ir", "Ir", "Ir", "Ir", "Ir", "Ir", "Ir", "Ir", "Ir", "Ir", "Ir", "Ir", "Ir", "Ir", "Ir", "Ir", "Ir", "Ir", "Ir", "Ir", "Ir", "Ir", "Ir", "Ir", "Ir", "Ir", "Ir", "Ir", "Ir", "Ir", "Ir", "Ir", "Ir", "Ir", "Ir", "Ir", "Ir", "Ir", "Ir", "Ir", "Ir", "Ir", "Ir", "Ir", "Ir", "Ir", "Ir", "Ir", "Ir", "Ir", "Ir", "Ir", "Ir", "Ir", "Ir", "Ir", "Ir", "Ir"], "positions_angstrom": [[9.835, -2.039, 16.066], [2.242, -1.934, 16.077], [12.236, -3.977, 15.503], [4.183, -4.452, 16.077], [12.173, -8.371, 15.997], [4.189, -7.801, 15.99], [14.17, -6.205, 16.067], [6.611, -6.118, 15.984], [10.121, 0.009, 15.663], [2.055, 0.103, 15.69], [14.327, -8.258, 15.7], [6.231, -8.185, 15.65], [14.287, -4.04, 15.663], [6.221, -4.047, 15.68], [10.192, -4.079, 15.641], [2.052, -4.082, 15.694], [14.341, -2.084, 15.173], [6.033, -2.046, 15.264], [8.173, -0.06, 15.098], [0.035, -0.028, 15.324], [8.181, -4.03, 15.173], [0.052, -4.032, 15.331], [10.198, -6.106, 15.242], [1.986, -6.052, 15.217], [12.227, -6.095, 13.788], [4.06, -6.092, 13.799], [-0.069, -6.102, 13.742], [8.122, -6.085, 13.729], [10.366, -3.663, 13.642], [2.4, -3.683, 13.729], [10.534, -0.344, 13.685], [2.386, -0.279, 13.713], [14.0, -7.853, 13.717], [5.823, -7.824, 13.675], [14.174, -4.534, 13.671], [5.849, -4.388, 13.69], [8.291, -2.062, 13.634], [0.135, -2.034, 13.665], [12.353, -2.072, 13.634], [4.237, -1.997, 13.548], [14.524, -2.049, 12.011], [6.353, -2.034, 11.988], [8.188, -4.356, 11.829], [0.069, -4.341, 11.873], [8.201, -7.863, 11.86], [0.047, -7.874, 11.907], [10.555, -6.101, 11.884], [2.403, -6.091, 11.885], [14.314, -0.019, 11.633], [6.17, -0.001, 11.62], [10.244, -0.009, 11.632], [2.087, 0.005, 11.634], [10.231, -4.059, 11.622], [2.092, -4.054, 11.629], [14.335, -4.077, 11.63], [6.164, -4.066, 11.621], [9.939, -2.028, 11.342], [1.764, -2.025, 11.41], [12.286, -0.265, 11.358], [4.118, -0.28, 11.367], [12.292, -3.81, 11.43], [4.121, -3.783, 11.368], [14.136, -6.119, 11.267], [5.945, -6.104, 11.283], [16.295, -6.105, 9.743], [8.139, -6.105, 9.743], [12.169, -6.105, 9.701], [4.013, -6.105, 9.701], [14.565, -3.755, 9.592], [6.409, -3.755, 9.592], [14.565, -0.316, 9.592], [6.409, -0.316, 9.592], [10.022, -7.838, 9.585], [1.866, -7.838, 9.585], [10.022, -4.372, 9.586], [1.866, -4.372, 9.586], [12.403, -2.035, 9.549], [4.247, -2.035, 9.549], [8.297, -2.035, 9.475], [0.141, -2.035, 9.475], [10.555, -2.035, 7.832], [2.399, -2.035, 7.832], [12.292, -4.447, 7.738], [4.136, -4.447, 7.738], [12.293, -7.763, 7.739], [4.136, -7.763, 7.739], [14.728, -6.105, 7.79], [6.572, -6.105, 7.79], [10.256, -8.119, 7.498], [2.1, -8.119, 7.498], [10.256, -4.092, 7.498], [2.1, -4.092, 7.498], [14.327, -0.013, 7.513], [6.171, -0.013, 7.513], [14.327, -4.058, 7.513], [6.171, -4.058, 7.513], [13.905, -2.035, 7.35], [5.749, -2.035, 7.35], [8.219, -0.373, 7.348], [0.062, -0.373, 7.348], [8.219, -3.698, 7.348], [0.062, -3.698, 7.348], [9.945, -6.105, 7.154], [1.788, -6.105, 7.154], [12.31, -6.105, 5.717], [4.154, -6.105, 5.717], [16.077, -6.105, 5.688], [7.92, -6.105, 5.688], [10.437, -3.724, 5.5], [2.281, -3.724, 5.5], [10.438, -0.348, 5.5], [2.281, -0.348, 5.5], [14.201, -7.808, 5.519], [6.045, -7.808, 5.519], [14.201, -4.402, 5.519], [6.045, -4.402, 5.519], [8.526, -2.035, 5.574], [0.37, -2.035, 5.574], [12.217, -2.036, 5.59], [4.061, -2.036, 5.59], [9.314, -12.716, 18.364], [9.347, -7.209, 18.36], [11.656, -5.685, 18.384], [9.346, -9.996, 18.108], [11.723, -8.385, 18.083], [14.038, -6.787, 18.146], [16.328, -5.327, 18.38], [11.674, -11.168, 18.383], [13.998, -9.598, 18.384], [16.341, -8.05, 18.337], [18.612, -6.541, 18.357], [20.934, -4.918, 18.214], [14.005, -12.261, 18.432], [16.282, -10.801, 18.378], [18.576, -9.402, 18.136], [20.911, -7.737, 18.075], [6.966, -6.182, 18.056], [18.59, -12.006, 18.453], [21.003, -10.358, 18.393], [7.003, -8.85, 18.384], [7.018, -11.528, 18.375], [7.754, -12.896, 20.531], [7.762, -7.431, 20.507], [10.112, -5.891, 20.555], [7.824, -10.141, 20.533], [10.115, -8.612, 20.448], [12.444, -7.075, 20.48], [14.773, -5.516, 20.56], [10.118, -11.303, 20.519], [12.434, -9.75, 20.538], [14.763, -8.202, 20.5], [17.1, -6.679, 20.543], [19.446, -5.136, 20.563], [12.437, -12.495, 20.571], [14.773, -10.92, 20.579], [17.114, -9.38, 20.512], [19.414, -7.87, 20.471], [21.739, -6.298, 20.364], [17.099, -12.097, 20.583], [19.452, -10.541, 20.554], [21.765, -8.974, 20.523], [21.763, -11.736, 20.517], [6.227, -4.902, 22.706], [6.227, -7.615, 22.706], [8.557, -6.064, 22.706], [6.227, -10.328, 22.706], [8.557, -8.777, 22.706], [10.888, -7.227, 22.706], [13.218, -5.677, 22.706], [8.557, -11.49, 22.706], [10.888, -9.94, 22.706], [13.218, -8.39, 22.706], [15.548, -6.84, 22.706], [17.879, -5.289, 22.706], [10.888, -12.653, 22.706], [13.218, -11.103, 22.706], [15.548, -9.553, 22.706], [17.879, -8.002, 22.706], [20.209, -6.452, 22.706], [15.548, -12.266, 22.706], [17.879, -10.715, 22.706], [20.209, -9.165, 22.706], [20.209, -11.878, 22.706], [9.334, -12.782, 24.919], [9.334, -7.356, 24.919], [11.664, -5.806, 24.919], [9.334, -10.069, 24.919], [11.664, -8.519, 24.919], [13.995, -6.969, 24.919], [16.325, -5.418, 24.919], [11.664, -11.232, 24.919], [13.995, -9.682, 24.919], [16.325, -8.131, 24.919], [18.656, -6.581, 24.919], [20.986, -5.031, 24.919], [13.995, -12.395, 24.919], [16.325, -10.844, 24.919], [18.656, -9.294, 24.919], [20.986, -7.744, 24.919], [7.004, -6.194, 24.919], [18.656, -12.007, 24.919], [20.986, -10.457, 24.919], [7.004, -8.907, 24.919], [7.004, -11.62, 24.919]]}, "structure_relaxed_by_DFT": {"cell_angstrom": [[0.0, -8.139, 0.0], [16.313, 0.0, 0.0], [0.0, 0.0, 30.419]], "elements": ["O", "O", "O", "O", "O", "O", "O", "O", "Hf", "Hf", "Hf", "Hf", "Hf", "Hf", "Hf", "Hf", "O", "O", "O", "O", "O", "O", "O", "O", "Sr", "Sr", "Sr", "Sr", "O", "O", "O", "O", "O", "O", "O", "O", "Sr", "Sr", "Sr", "Sr", "O", "O", "O", "O", "O", "O", "O", "O", "Hf", "Hf", "Hf", "Hf", "Hf", "Hf", "Hf", "Hf", "O", "O", "O", "O", "O", "O", "O", "O", "Sr", "Sr", "Sr", "Sr", "O", "O", "O", "O", "O", "O", "O", "O", "Sr", "Sr", "Sr", "Sr", "O", "O", "O", "O", "O", "O", "O", "O", "Hf", "Hf", "Hf", "Hf", "Hf", "Hf", "Hf", "Hf", "O", "O", "O", "O", "O", "O", "O", "O", "Sr", "Sr", "Sr", "Sr", "O", "O", "O", "O", "O", "O", "O", "O", "Sr", "Sr", "Sr", "Sr", "Ir", "Ir", "Ir", "Ir", "Ir", "Ir", "Ir", "Ir", "Ir", "Ir", "Ir", "Ir", "Ir", "Ir", "Ir", "Ir", "Ir", "Ir", "Ir", "Ir", "Ir", "Ir", "Ir", "Ir", "Ir", "Ir", "Ir", "Ir", "Ir", "Ir", "Ir", "Ir", "Ir", "Ir", "Ir", "Ir", "Ir", "Ir", "Ir", "Ir", "Ir", "Ir", "Ir", "Ir", "Ir", "Ir", "Ir", "Ir", "Ir", "Ir", "Ir", "Ir", "Ir", "Ir", "Ir", "Ir", "Ir", "Ir", "Ir", "Ir", "Ir", "Ir", "Ir", "Ir", "Ir", "Ir", "Ir", "Ir", "Ir", "Ir", "Ir", "Ir", "Ir", "Ir", "Ir", "Ir", "Ir", "Ir", "Ir", "Ir", "Ir", "Ir", "Ir", "Ir"], "positions_angstrom": [[9.809, -2.025, 16.063], [2.3, -1.92, 16.021], [12.216, -3.891, 15.589], [4.223, -4.485, 16.033], [12.151, -8.386, 15.986], [4.226, -7.783, 15.985], [14.145, -6.21, 16.019], [6.649, -6.112, 16.01], [10.111, 0.027, 15.616], [2.094, 0.12, 15.672], [14.302, -8.267, 15.678], [6.257, -8.184, 15.607], [14.286, -4.027, 15.637], [6.252, -4.024, 15.636], [10.169, -4.079, 15.606], [2.071, -4.079, 15.657], [14.356, -2.08, 15.119], [6.038, -2.036, 15.209], [8.182, -0.051, 15.02], [0.041, -0.011, 15.424], [8.186, -4.024, 15.08], [0.064, -4.024, 15.335], [10.208, -6.098, 15.187], [2.006, -6.043, 15.172], [12.232, -6.102, 13.753], [4.069, -6.08, 13.758], [-0.086, -6.108, 13.749], [8.11, -6.081, 13.681], [10.408, -3.649, 13.625], [2.41, -3.664, 13.711], [10.553, -0.36, 13.666], [2.372, -0.281, 13.703], [14.011, -7.846, 13.708], [5.822, -7.793, 13.66], [14.142, -4.53, 13.673], [5.848, -4.404, 13.672], [8.315, -2.054, 13.575], [0.162, -2.019, 13.661], [12.362, -2.072, 13.6], [4.234, -1.986, 13.521], [14.539, -2.049, 12.006], [6.35, -2.03, 11.982], [8.195, -4.33, 11.823], [0.069, -4.341, 11.893], [8.205, -7.88, 11.851], [0.049, -7.873, 11.916], [10.541, -6.101, 11.883], [2.395, -6.09, 11.874], [14.323, -0.021, 11.62], [6.173, 0.0, 11.605], [10.249, -0.008, 11.613], [2.085, 0.01, 11.619], [10.24, -4.058, 11.606], [2.09, -4.054, 11.616], [14.344, -4.072, 11.618], [6.166, -4.059, 11.607], [9.956, -2.028, 11.334], [1.768, -2.023, 11.406], [12.294, -0.258, 11.364], [4.12, -0.273, 11.375], [12.3, -3.815, 11.423], [4.122, -3.79, 11.369], [14.139, -6.118, 11.283], [5.958, -6.102, 11.289], [16.295, -6.105, 9.743], [8.139, -6.105, 9.743], [12.169, -6.105, 9.701], [4.013, -6.105, 9.701], [14.565, -3.755, 9.592], [6.409, -3.755, 9.592], [14.565, -0.316, 9.592], [6.409, -0.316, 9.592], [10.022, -7.838, 9.585], [1.866, -7.838, 9.585], [10.022, -4.372, 9.586], [1.866, -4.372, 9.586], [12.403, -2.035, 9.549], [4.247, -2.035, 9.549], [8.297, -2.035, 9.475], [0.141, -2.035, 9.475], [10.555, -2.035, 7.832], [2.399, -2.035, 7.832], [12.292, -4.447, 7.738], [4.136, -4.447, 7.738], [12.293, -7.763, 7.739], [4.136, -7.763, 7.739], [14.728, -6.105, 7.79], [6.572, -6.105, 7.79], [10.256, -8.119, 7.498], [2.1, -8.119, 7.498], [10.256, -4.092, 7.498], [2.1, -4.092, 7.498], [14.327, -0.013, 7.513], [6.171, -0.013, 7.513], [14.327, -4.058, 7.513], [6.171, -4.058, 7.513], [13.905, -2.035, 7.35], [5.749, -2.035, 7.35], [8.219, -0.373, 7.348], [0.062, -0.373, 7.348], [8.219, -3.698, 7.348], [0.062, -3.698, 7.348], [9.945, -6.105, 7.154], [1.788, -6.105, 7.154], [12.31, -6.105, 5.717], [4.154, -6.105, 5.717], [16.077, -6.105, 5.688], [7.92, -6.105, 5.688], [10.437, -3.724, 5.5], [2.281, -3.724, 5.5], [10.438, -0.348, 5.5], [2.281, -0.348, 5.5], [14.201, -7.808, 5.519], [6.045, -7.808, 5.519], [14.201, -4.402, 5.519], [6.045, -4.402, 5.519], [8.526, -2.035, 5.574], [0.37, -2.035, 5.574], [12.217, -2.036, 5.59], [4.061, -2.036, 5.59], [9.306, -12.753, 18.268], [9.36, -7.233, 18.256], [11.632, -5.741, 18.287], [9.346, -10.026, 18.097], [11.744, -8.423, 18.105], [14.031, -6.772, 18.127], [16.314, -5.364, 18.283], [11.72, -11.193, 18.247], [14.011, -9.636, 18.276], [16.352, -8.064, 18.213], [18.62, -6.515, 18.267], [20.91, -4.917, 18.133], [14.055, -12.247, 18.362], [16.309, -10.789, 18.292], [18.599, -9.428, 18.108], [20.916, -7.724, 18.094], [6.988, -6.143, 18.073], [18.564, -12.026, 18.372], [21.035, -10.355, 18.292], [7.002, -8.867, 18.278], [7.041, -11.514, 18.283], [7.744, -12.918, 20.428], [7.77, -7.446, 20.406], [10.117, -5.898, 20.461], [7.825, -10.15, 20.446], [10.11, -8.625, 20.359], [12.448, -7.081, 20.395], [14.779, -5.517, 20.473], [10.128, -11.312, 20.399], [12.43, -9.771, 20.42], [14.774, -8.207, 20.398], [17.098, -6.697, 20.436], [19.458, -5.138, 20.472], [12.423, -12.516, 20.455], [14.786, -10.914, 20.502], [17.112, -9.393, 20.414], [19.417, -7.877, 20.383], [21.75, -6.3, 20.299], [17.086, -12.123, 20.496], [19.456, -10.554, 20.448], [21.767, -8.986, 20.42], [21.754, -11.742, 20.411], [6.228, -4.916, 22.612], [6.228, -7.629, 22.612], [8.558, -6.078, 22.612], [6.228, -10.342, 22.612], [8.558, -8.791, 22.612], [10.888, -7.241, 22.612], [13.219, -5.691, 22.612], [8.558, -11.504, 22.612], [10.888, -9.954, 22.612], [13.219, -8.404, 22.612], [15.549, -6.854, 22.612], [17.88, -5.303, 22.612], [10.888, -12.667, 22.612], [13.219, -11.117, 22.612], [15.549, -9.567, 22.612], [17.88, -8.016, 22.612], [20.21, -6.466, 22.612], [15.549, -12.28, 22.612], [17.88, -10.729, 22.612], [20.21, -9.179, 22.612], [20.21, -11.892, 22.612], [9.335, -12.796, 24.826], [9.335, -7.37, 24.826], [11.665, -5.82, 24.826], [9.335, -10.083, 24.826], [11.665, -8.533, 24.826], [13.996, -6.983, 24.826], [16.326, -5.432, 24.826], [11.665, -11.246, 24.826], [13.996, -9.696, 24.826], [16.326, -8.145, 24.826], [18.656, -6.595, 24.826], [20.987, -5.045, 24.826], [13.996, -12.409, 24.826], [16.326, -10.858, 24.826], [18.656, -9.308, 24.826], [20.987, -7.758, 24.826], [7.004, -6.208, 24.826], [18.656, -12.021, 24.826], [20.987, -10.471, 24.826], [7.004, -8.921, 24.826], [7.004, -11.634, 24.826]]}, "run_times": ["search of a film's placings with PET-MAD (204 atoms): 154 s on 16 vCPUs (Intel Xeon).", "r²SCAN+rVV10 relaxation of a slab, 5 runs (84 to 204 atoms): 37 to 1,811 s each on 16 vCPUs (AMD EPYC).", "r²SCAN+rVV10 levels of a slab (204 atoms): 338 s on 16 vCPUs (AMD EPYC)."]}